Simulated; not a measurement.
{"formula": "Sr6ScAl(BO3)6", "space_group": "R-3", "property": "point defect", "of": {"defect": "B vacancy"}, "method": {"name": "r²SCAN supercell at one k-point, searched from several starting structures in PBEsol, corrected for its size, and set against HSE06's band edges", "program": "VASP 6.6.1, with our DFT code for the band edges and the permittivity, and pydefect 0.10.1 for the correction"}, "notes": ["Charges from +3 to −3 were calculated, in a supercell of 128 atoms whose images lie 12.0 Å apart. There, at one mean-value k-point, away from Γ, VASP relaxed 44 defect structures with PBEsol, and then, with r²SCAN, the best at each charge that the defect held. A relaxation stops, often at its first step in the second functional, once it is predicted to gain under 4 meV more in the first or 8 meV in the second, and that gain is counted. One that runs out of steps may have up to 50 meV left. The size correction (after Kumagai and Oba) uses a static permittivity of 9.9 to 10.5 by axis.", "At a charge of −1 or above, the vacancy's holes can bond the anions around it in many ways. So further starting structures brought those anions together, or moved one towards the empty site. The most promising new structures, if any, were also relaxed in r²SCAN, and count where it finds them clearly lower. A still lower one isn't ruled out.", "The remaining notes are on the crystal's structure and ground state.", "The gap in r²SCAN is typically 20 to 30% too narrow, by our tests."], "caution": "Some of these results are doubtful; see the notes after them.", "values": {"host_band_gap_eV": 6.89, "stable_charges": [2, 1, 0, -1, -2, -3], "transition_levels": [{"charges": "+2/+1", "above_valence_band_eV": 0.81, "below_conduction_band_eV": 6.09}, {"charges": "+1/0", "above_valence_band_eV": 2.16, "below_conduction_band_eV": 4.73}, {"charges": "0/-1", "above_valence_band_eV": 2.28, "below_conduction_band_eV": 4.61}, {"charges": "-1/-2", "above_valence_band_eV": 3.28, "below_conduction_band_eV": 3.61}, {"charges": "-2/-3", "above_valence_band_eV": 3.28, "below_conduction_band_eV": 3.61}], "formation_energy_with_fermi_level_at_valence_band_top_eV": {"+2": 0.48, "+1": 1.29, "0": 3.45, "-1": 5.73, "-2": 9.01, "-3": 12.29}, "formation_energy_with_fermi_level_in_mid_gap_eV": 1.95, "growth_for_these_energies": {"favours_the_defect": "most", "chemical_potentials_from_elements_at_0_K_eV": {"B": -5.58}, "in_equilibrium_with": ["O₂ gas at 1000 K and 1 bar", "solid Sr₃(BO₃)₂ from the Materials Project", "solid Sc₂O₃ from the Materials Project", "solid Sr₂Al₆O₁₁ from the Materials Project"]}, "opposite_growth": {"chemical_potentials_from_elements_at_0_K_eV": {"B": -0.17}, "in_equilibrium_with": ["solid SrAlB₃O₇ (structure by analogy)", "solid SrB₆ from the Materials Project", "solid ScBO₃ from the Materials Project", "solid SrB₄O₇ from the Materials Project"], "adds_to_formation_energy_eV": 5.42}, "unpaired_electrons": {"+2": 1, "+1": 0, "0": 1, "-1": 0, "-2": 1, "-3": 0}, "capture_of_a_carrier": {"charge_before": -2, "captures": "electron", "zero_phonon_line_eV": 3.61, "relaxation_energy_eV": 1.39, "mean_phonon_energy_meV": 53, "huang_rhys_factor": 26.1, "classical_barrier_to_nonradiative_capture_eV": 0.88, "emission_peak_if_radiative_eV": 2.21, "emission_width_at_300_K_eV": 0.73}}, "structure": {"cell": {"a": 12.04, "c": 9.002}, "sites": [["Sr", "18f", 0.0401, 0.4727, 0.305], ["Sc", "3a", 0, 0, 0], ["Al", "3b", 0, 0, 0.5], ["B", "18f", 0.056, 0.1864, 0.2388], ["O", "18f", 0.0108, 0.2643, 0.1914], ["O", "18f", 0.0279, 0.8754, 0.1428], ["O", "18f", 0.0439, 0.1501, 0.3862]], "relaxed_in": "r²SCAN", "starting_structure": "a calculated one from the Materials Cloud three-dimensional crystals database, as copied in the data set Massive Atomic Diversity"}, "ground_state": {"method": "r²SCAN", "program": "our DFT code", "energy_above_hull_meV_per_atom": 0, "magnetic_order": "none"}, "notes_on_the_results": {"notes": ["Aligned by the mean electrostatic potential, HSE06's valence-band top lies 0.85 eV below r²SCAN's, and its conduction-band bottom 0.62 eV above r²SCAN's, whose gap is 5.41 eV with the supercell's settings. Unless it is said below, a deep level stays put while those edges move, so its depth changes by that edge's shift.", "At a charge of −3, its 3 nearest O (at first 1.38 Å away) move by 0.2 to 0.6 Å outwards. At a charge of −2, with one unpaired electron and 92% of the atoms' spin on two O, its 3 nearest O (at first 1.38 Å away) move by 0.1 to 0.7 Å outwards. At a charge of −1, one O atom nearby moves 1.2 Å, and then has 1 O at 1.51 Å, while one other O atom moves 0.8 Å away from the site. At a charge of 0, with one unpaired electron and 84% of the atoms' spin on two O, one O atom nearby moves 1.1 Å, and then has 1 O at 1.37 Å, while one other O atom moves 0.7 Å away from the site. At a charge of +1, one O atom nearby moves 1.2 Å, into the empty site, and then has 2 O at 1.46 Å.", "At a charge of −2 the defect can capture an electron from the conduction-band bottom, which frees 3.61 eV. The atoms then move, by 5.9 amu^½ Å in mass-weighted distance, and give 1.39 eV to phonons, so the emission peaks at 2.21 eV. Of that relaxation, 0.36 eV is the correction for the cell's size, mostly for the ions' polarisation beyond it. The motion and its forces are only those within the cell. By the forces that set off that motion, the phonons' mean energy is 53 meV, and so the Huang–Rhys factor is 26. That makes the band 0.64 eV wide at half its height in the cold, and 0.73 eV at 300 K. The two states' parabolas cross 0.88 eV up, which is the classical barrier to capture without light. Any error in HSE06's gap passes into these energies. Stiff modes rule the phonons' mean energy, so the Huang–Rhys factor is a lower bound. The electron is taken from its band's edge, though by this method it first traps itself in this crystal, by 1.24 eV, which would lower the zero-phonon line by as much. In our tests in GaN, this method's emission peaks were 0.15 to 0.9 eV too low.", "With the Fermi level at the valence-band top, the formation energy is 2.10 eV at a charge of +3. By these runs that charge is never stable, and in a larger cell the defect may not keep it.", "O₂ is taken as no richer than at 1000 K and 1 bar, and all else is at 0 K. With the Fermi level less than 2.79 eV below the conduction-band bottom its energy is below zero, so it would form until it had pushed the Fermi level back.", "The size correction reaches 1.7 eV, so the energy at a charge of −3 is less sure. The level (+2/+1) lies inside r²SCAN's own valence band, and would leave the gap if it moved with that edge to HSE06's. By this method, the last hole at a charge of +2 is bound hardly more deeply, if at all, than one that traps itself in the perfect crystal, which gains 0.92 eV with its self-interaction avoided. So it may belong or pass to the host, and that charge may not be stable. The charges 0 and −2 are stable by 0.06 eV at most, which is within this method's error, so they may not all be stable. Its structure at a charge of +2 isn't described here, and may differ by bonds that are broken or made. Only the nearest neighbours are listed, so longer bonds may be left out. HSE06 often makes so wide a gap too narrow, by a few tenths of an eV or, in the widest, by over 2 eV, so levels may lie further from one edge or both than is given, and one just inside the true gap may be missed. The edges' error also passes into the formation energies of charged states, and of those with a shallow or localised carrier."], "on_the_method": {"known_error": "This sort of defect wasn't checked systematically, but donors' levels deeper than 0.1 eV were 0.4 eV from measured ones on average, and anion vacancies' 0.6 eV; formation energies were 0.5 eV off for Schottky and Frenkel pairs, nearly all in halides, and a like calculation of neutral oxygen vacancies was 0.8 eV off."}}, "run_times": {"this_property": ["Our DFT code, r²SCAN single point (32 atoms, 3×3×3 k-mesh): 7 s on 4 vCPUs (Intel Xeon 6975P-C).", "Our DFT code, HSE06 single point with band energies (32 atoms, 3×3×3 k-mesh, bands at 4 k-points): 2.0 min on 16 vCPUs (AMD EPYC).", "Our DFT code, r²SCAN single point with band energies (32 atoms, 4×4×4 k-mesh, bands at 4 k-points): 4 s on 16 vCPUs (AMD EPYC).", "Our DFT code, r²SCAN DFPT Γ-point phonons, permittivity and Born charges with their ground state (32 atoms, 3×3×3 k-mesh, further k-points of its own for the field's response): 55 s on 16 vCPUs (AMD EPYC).", "pydefect, finite-size charge corrections, 52 runs: 2 to 4 s each on 4 vCPUs, summing to 2.1 min.", "Its runs, timed or not, include those on the perfect crystal, and any on an element, but not those behind its hull of competing phases."]}}